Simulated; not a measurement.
{"property": "formation energy and charge levels of a defect in a 2D semiconductor or insulator", "host": "monolayer ZrS₂ (1T)", "formula": "ZrS2", "defect": "the atoms of CH on a site of S", "symbol": "CH_S", "series": ["Groups on a site of S, in monolayer ZrS₂, with what is put in changing", "Monolayers with CH on the site of an anion, with the host changing"], "method": "Plane-wave PAW DFT in our DFT code, on a free-standing monolayer that repeats only in its plane, with no symmetry and no vibrations. r²SCAN+rVV10 made 77 rough relaxations in a cell of 36 sites at one k-point, from different sites, remade bonds, random moves and net spins, and from the lowest neutral shapes among 120 relaxations in the learned potential PET-MAD and in another. r²SCAN+rVV10 relaxed the lowest few at each charge in the main cell of 108 sites at Γ, and HSE06, which has no dispersion here, relaxed the lowest few of those, and each charge's shape at the next. r²SCAN+rVV10 also tried HSE06's lowest. rev-vdW-DF2 relaxed only r²SCAN+rVV10's lowest, or failing that HSE06's. Each of these three functionals has its own lattice, which is held. Forces were brought under 0.025 eV/Å. The charges from −2 to +2 were tried. The screened hybrid is a single point on HSE06's structure. It is r²SCAN with a share of exact exchange that follows the sheet's calculated screening, from 9% at short range to 100% at long range. Spin–orbit coupling is only in the values that name it, which are single points with any moment along the normal. Each listed charge's lowest state in the main cell was tested by our DFT code's search for lower electronic states. A charged cell is corrected to a lone defect by our own form of the dielectric-slab correction (after Komsa and others, Phys. Rev. X 4, 031044), with r²SCAN+rVV10's static polarisabilities and the far atoms' potentials. VASP 6.6.1 repeated r²SCAN+rVV10's structures as single points.", "lab_check_and_known_error": "This kind missed its lab check for levels, sites and ionisation energies, and passed it for the type of doping. The levels were measured by tunnelling in Mo and W dichalcogenides on substrates, while these sheets are free, and are themselves uncertain by 0.1 to 0.35 eV. With spin–orbit shifts added, HSE06's one-electron levels missed 21 measured depths by 0.30 eV on average (14% of the gap, against a mark of 10%), mostly by being shallower, and ordered 87% of clearly different pairs rightly. Its charge transition levels missed 12 by 0.29 eV (15%), the screened hybrid's by 0.27 (14%), and both ordered only 55% rightly. HSE06 had the measured type of doping in 24 of 26 cases, and the site, shape or spin in 10 of 14, some of them measured on thicker crystals, and two hosts' ionisation energies missed by 3% on average. Before doubtful measurements were set aside those were 25 of 29, 10 of 15 and, for three hosts, 6%. No formation energy was checked against a measurement. In r²SCAN+rVV10, and mostly in Mo and W dichalcogenides, a cell about twice as large moved formation energies and levels by 0.02 eV on average (under 1% of the mean energy or gap), though a shallow carrier's can move by 0.2. In that functional VASP repeated 49 formation energies to 0.02 eV on average (0.7% of their mean size), and 99 levels to under 0.01 eV (0.3% of the gap). In 59 cases from across this kind, a search with three times the starts found an HSE06 state that was over 0.1 eV lower (4% of a typical gap) at 10 of 195 charges, by up to 0.85 eV, though at none in a Mo or W dichalcogenide.", "definitions": "A defect counts as named while its guests stay near their sites and no other atom leaves its own by most of a bond. Other defects of the same atoms, such as swaps, weren't searched in full. Charge transition levels are thermodynamic, between the lowest shapes and spins found at each charge, and include the weakly screened energy of charging a sheet in vacuum. Of the band gaps, only the screened hybrid's and G₀W₀'s have that energy too, so a level just beyond another method's edge (a negative depth) can be inside a free sheet's gap. The screened hybrid's depths can be a few tenths of an eV too large, as its gap is mostly wider than G₀W₀'s and lacks spin–orbit coupling. A substrate or a dielectric would narrow the gap, and make donors and acceptors shallower. A carrier spreads over the cell if its mean weight on the outer half of the atoms is over 60% of that on all. A charge that is only such a carrier isn't counted, and a method that doesn't hold a charge has no value for its levels. A defect that is positive at mid-gap acts as a donor, and one that is negative as an acceptor, while a neutral one may still be a deep trap. There two charges are given where a level lies within 0.1 eV, and a neutral defect's spread carrier counts as given up. The screening length is 2π times the in-plane polarisability. One-electron levels are Kohn–Sham eigenvalues above that method's valence band, aligned by the far atoms with no charge correction. They're among the ten bands on either side of the last filled one, less those that spread over the cell. Without spin or spin–orbit coupling each holds two electrons. HSE06's solid reservoirs have r²SCAN+rVV10's cells, which are scaled to its own minimum unless they hold layers, chains or molecules. In a limit that is rich in one of the host's elements, the monolayer sets the other's, and no further compound is considered. A method in which the monolayer is unstable against its elements has no such limits. Heights count from the bent sheet, and nearest atoms are in Å from the defect's middle, with z along the normal. Moments are Hirshfeld's. A small v is a vacancy.", "notes": ["At the charge -2, r²SCAN+rVV10 didn't hold a further electron at the defect.", "In the screened hybrid the charge +2 isn't listed as stable, since it's the lowest only at Fermi levels where the perfect sheet itself traps carriers, or within 0.05 eV of those."], "host_values": {"lattice_constants_Å": {"HSE06": [3.678], "r²SCAN+rVV10": [3.678], "rev-vdW-DF2": [3.664]}, "bonds_in_HSE06_Å": {"Zr–S": [2.56]}, "band_gap_eV": {"HSE06": 2.05, "screened hybrid": 2.86, "r²SCAN+rVV10": 1.54, "rev-vdW-DF2": 1.14, "r²SCAN+rVV10 with spin–orbit coupling": 1.49, "G₀W₀ from r²SCAN, on HSE06's structure": 2.77}, "valence_band_from_the_vacuum_eV": {"HSE06": -7.11, "screened hybrid": -7.51, "r²SCAN+rVV10": -6.8, "rev-vdW-DF2": -6.59, "r²SCAN+rVV10 with spin–orbit coupling": -6.76}, "static_screening_length_in_r²SCAN+rVV10_Å": 122.3, "carriers_trapped_by_the_perfect_sheet": {"about": "In the same cells and methods, the sheet with no defect was searched for a pair of holes or of electrons that traps itself, from joined atoms and broken bonds, and in HSE06 for a single carrier, from a few distortions. A positive depth means that they are lower trapped than in the band, and a negative one that the state is metastable. No barrier to trapping was calculated, and none of this was checked against a measurement.", "states": [{"carriers": "two holes", "structure_in_HSE06": "Of the host's atoms, these have drawn together: S–S from 3.68 to 2.08 Å. Of the host's atoms, these have drawn apart: S–Zr from 2.56 to 3.67 Å (×2). The sheet bends by 0.3 Å across the cell.", "transition": "(+2/0)", "above_the_valence_band_eV": {"HSE06": -0.04, "screened hybrid": 0.24, "r²SCAN+rVV10": -0.44}}]}, "formation_energy_eV_per_formula_unit": {"HSE06": -5.29, "r²SCAN+rVV10": -5.19, "rev-vdW-DF2": -4.7}}, "formation_energy_when_neutral_eV": {"caution": "Some of these results are doubtful; see the notes after them.", "from graphite, H₂ gas and α-S": {"HSE06": 4.18, "r²SCAN+rVV10": 4.02, "rev-vdW-DF2": 3.73, "r²SCAN+rVV10 in VASP": 4.03}, "on the two limits": "They are lower bounds, since a guest's own compounds with the host's elements may form first, which can raise them by several eV.", "Zr-rich, with C from graphite and H from H₂ gas": {"HSE06": 1.53, "r²SCAN+rVV10": 1.43, "rev-vdW-DF2": 1.38}, "S-rich, with C from graphite and H from H₂ gas": {"HSE06": 4.18, "r²SCAN+rVV10": 4.02, "rev-vdW-DF2": 3.73}, "notes_on_the_results": {"caution": ["In rev-vdW-DF2 a carrier spreads over the cell, unlike in HSE06."]}}, "charge_with_the_Fermi_level_at_mid_gap": {"HSE06": "+1 or -1", "screened hybrid": "-1", "r²SCAN+rVV10": "-1", "rev-vdW-DF2": "-1"}, "charges_stable_within_the_gap": {"HSE06": [1, -1], "screened hybrid": [1, -1]}, "charge_transition_levels": [{"transition": "(+2/+1)", "from_the_vacuum_eV": {"HSE06": -7.47, "screened hybrid": -7.46, "r²SCAN+rVV10": -7.38, "r²SCAN+rVV10 with spin–orbit coupling": -7.38, "r²SCAN+rVV10 in VASP": -7.39}, "above_the_valence_band_eV": {"HSE06": -0.37, "screened hybrid": 0.04, "r²SCAN+rVV10": -0.58, "r²SCAN+rVV10 with spin–orbit coupling": -0.62}, "below_the_conduction_band_eV": {"HSE06": 2.42, "screened hybrid": 2.82, "r²SCAN+rVV10": 2.12, "r²SCAN+rVV10 with spin–orbit coupling": 2.12}, "notes_on_the_results": {"caution": ["In HSE06 and the screened hybrid the perfect sheet's own level for trapped holes is deeper than this one or within 0.2 eV of it, so in this step the defect holds them little better, if at all."]}}, {"transition": "(+1/0)", "caution": "Some of these results are doubtful; see the notes after them.", "from_the_vacuum_eV": {"HSE06": -5.65, "screened hybrid": -5.87, "r²SCAN+rVV10": -5.94, "rev-vdW-DF2": -6.08, "r²SCAN+rVV10 with spin–orbit coupling": -5.94, "r²SCAN+rVV10 in VASP": -5.95}, "above_the_valence_band_eV": {"HSE06": 1.46, "screened hybrid": 1.63, "r²SCAN+rVV10": 0.86, "rev-vdW-DF2": 0.52, "r²SCAN+rVV10 with spin–orbit coupling": 0.82}, "below_the_conduction_band_eV": {"HSE06": 0.59, "screened hybrid": 1.22, "r²SCAN+rVV10": 0.68, "rev-vdW-DF2": 0.62, "r²SCAN+rVV10 with spin–orbit coupling": 0.68}, "notes_on_the_results": {"caution": ["In rev-vdW-DF2 a carrier spreads over the cell, unlike in HSE06. In HSE06 the charge 0 is never the lowest (negative U)."]}}, {"transition": "(0/-1)", "caution": "Some of these results are doubtful; see the notes after them.", "from_the_vacuum_eV": {"HSE06": -6.63, "screened hybrid": -6.62, "r²SCAN+rVV10": -6.52, "rev-vdW-DF2": -6.38, "r²SCAN+rVV10 with spin–orbit coupling": -6.52, "r²SCAN+rVV10 in VASP": -6.52}, "above_the_valence_band_eV": {"HSE06": 0.47, "screened hybrid": 0.89, "r²SCAN+rVV10": 0.28, "rev-vdW-DF2": 0.22, "r²SCAN+rVV10 with spin–orbit coupling": 0.24}, "below_the_conduction_band_eV": {"HSE06": 1.58, "screened hybrid": 1.97, "r²SCAN+rVV10": 1.26, "rev-vdW-DF2": 0.92, "r²SCAN+rVV10 with spin–orbit coupling": 1.25}, "notes_on_the_results": {"caution": ["In rev-vdW-DF2 a carrier spreads over the cell, unlike in HSE06. In HSE06 the charge 0 is never the lowest (negative U)."]}}, {"transition": "(+1/-1)", "from_the_vacuum_eV": {"HSE06": -6.14, "screened hybrid": -6.25, "r²SCAN+rVV10": -6.23, "rev-vdW-DF2": -6.23, "r²SCAN+rVV10 with spin–orbit coupling": -6.23, "r²SCAN+rVV10 in VASP": -6.24}, "above_the_valence_band_eV": {"HSE06": 0.97, "screened hybrid": 1.26, "r²SCAN+rVV10": 0.57, "rev-vdW-DF2": 0.37, "r²SCAN+rVV10 with spin–orbit coupling": 0.53}, "below_the_conduction_band_eV": {"HSE06": 1.09, "screened hybrid": 1.6, "r²SCAN+rVV10": 0.97, "rev-vdW-DF2": 0.77, "r²SCAN+rVV10 with spin–orbit coupling": 0.97}}], "agreement_of_the_methods": "HSE06, r²SCAN+rVV10 and rev-vdW-DF2 agree on the sign of the formation energy from the elements, and span 0.45 eV, or 11% of the largest. HSE06, screened hybrid, r²SCAN+rVV10 and rev-vdW-DF2 agree on its charge at mid-gap, though a level lies close to there. From the vacuum, the 3 functionals' (+2/+1) levels span 0.09 eV, or 4% of HSE06's gap. From the vacuum, the 4 functionals' (+1/0) levels span 0.43 eV, or 21% of HSE06's gap. From the vacuum, the 4 functionals' (0/-1) levels span 0.25 eV, or 12% of HSE06's gap. From the vacuum, the 4 functionals' (+1/-1) levels span 0.11 eV, or 5% of HSE06's gap.", "states": [{"charge": 2, "method": "HSE06", "net_spin_μB": 1, "structure": "One C lies 1.24 Å inwards and 0.54 Å sideways from a site of S, with 1 H at 1.11 Å, 1 S at 1.79 Å and 3 Zr at 2.27, 2.43 and 2.67 Å. One H lies 0.30 Å inwards and 0.97 Å sideways from a site of S, with 1 C at 1.11 Å and 1 Zr at 2.29 Å. The sheet bends by 0.2 Å across the cell.", "largest_moments_μB": ["C 0.40", "S 0.14", "S 0.13"], "Bader_charges_e": ["C -0.84", "H +0.05"], "one_electron_levels_in_the_gap_eV": {"HSE06": ["1.07: down, empty, 44% on S, 30% on C, 19% on Zr, 6% on H"], "r²SCAN+rVV10 with spin–orbit coupling": ["0.42: empty"]}, "charge_correction_eV": 1.78, "nearest_atoms": ["C 0.25 -0.13 0.09", "H -0.25 0.13 1.04", "S -0.82 -0.71 -1.22", "Zr 1.01 -2.26 -0.16", "Zr -1.40 1.60 -0.28", "S -2.90 0.32 1.35", "Zr 2.55 1.13 -0.40", "S 0.62 2.37 -1.62", "S 2.68 -1.07 -1.70", "S -0.95 -2.96 1.36", "S -1.16 3.40 1.33", "S 2.46 3.15 1.21", "S 4.23 0.13 1.21", "Zr -3.02 -1.98 0.19", "S 2.69 -3.08 1.36"]}, {"charge": 1, "method": "HSE06", "net_spin_μB": 0, "structure": "One C lies 1.15 Å inwards and 0.47 Å sideways from a site of S, with 1 H at 1.11 Å, 1 S at 1.87 Å and 3 Zr at 2.27 (×2) and 2.41 Å. One H lies 0.17 Å inwards and 0.97 Å sideways from a site of S, with 1 C at 1.11 Å. The sheet bends by 0.2 Å across the cell.", "Bader_charges_e": ["C -1.09", "H +0.05"], "one_electron_levels_in_the_gap_eV": {"HSE06": [], "r²SCAN+rVV10 with spin–orbit coupling": []}, "charge_correction_eV": 0.45, "nearest_atoms": ["C 0.21 0.13 0.25", "H -0.21 -0.13 1.24", "S -0.91 -0.52 -1.10", "Zr 0.87 -2.03 -0.06", "Zr -1.33 1.77 -0.06", "Zr 2.24 1.30 -0.28", "S -1.07 -2.84 1.47", "S -3.00 0.50 1.47", "S 0.52 2.65 -1.61", "S 2.55 -0.87 -1.62", "Zr -3.05 -1.76 0.24", "S 2.37 3.40 1.26", "S 4.12 0.36 1.26", "S -1.22 3.69 1.43", "S 2.58 -2.89 1.43"], "next_states_found": [{"higher_by_eV": {"HSE06": 1.12}, "net_spin_μB": 2, "structure": "One C lies 0.32 Å inwards from a site of S, with 1 H at 1.10 Å and 3 Zr at 2.51 Å. One H lies 0.78 Å outwards from a site of S, with 1 C at 1.10 Å. The sheet bends by 0.2 Å across the cell."}]}, {"charge": 0, "method": "HSE06", "net_spin_μB": 1, "structure": "One C lies 0.48 Å inwards from a site of S, with 1 H at 1.10 Å and 3 Zr at 2.22 and 2.32 (×2) Å. One H lies 0.54 Å outwards and 0.44 Å sideways from a site of S, with 1 C at 1.10 Å.", "largest_moments_μB": ["C 0.49", "S 0.11", "Zr 0.07"], "Bader_charges_e": ["C -1.21", "H +0.09"], "one_electron_levels_in_the_gap_eV": {"HSE06": ["1.04: down, empty, 36% on C, 33% on S, 25% on Zr, 6% on H"], "r²SCAN+rVV10 with spin–orbit coupling": ["0.40: empty"]}, "nearest_atoms": ["C 0.18 0.10 0.86", "H -0.18 -0.10 1.88", "Zr 1.90 1.10 -0.11", "Zr 0.24 -1.99 -0.14", "Zr -1.60 1.20 -0.14", "S -1.65 -0.95 -1.52", "S -1.58 -3.02 1.36", "S -3.41 0.15 1.36", "S 0.18 2.30 -1.60", "S 2.08 -0.99 -1.60", "S 1.99 3.23 1.34", "S 3.80 0.11 1.34", "S -1.62 3.28 1.36", "S 2.03 -3.04 1.36"], "next_states_found": [{"higher_by_eV": {"HSE06": 0.35}, "net_spin_μB": 1, "structure": "One C lies 1.15 Å inwards and 0.48 Å sideways from a site of S, with 1 H at 1.11 Å, 1 S at 1.87 Å and 3 Zr at 2.29 (×2) and 2.40 Å. One H lies 0.18 Å inwards and 0.98 Å sideways from a site of S, with 1 C at 1.11 Å."}]}, {"charge": -1, "method": "HSE06", "net_spin_μB": 0, "structure": "One C lies 0.49 Å inwards from a site of S, with 1 H at 1.10 Å and 3 Zr at 2.17 Å. One H lies 0.61 Å outwards from a site of S, with 1 C at 1.10 Å.", "Bader_charges_e": ["C -1.49", "H +0.08"], "one_electron_levels_in_the_gap_eV": {"HSE06": [], "r²SCAN+rVV10 with spin–orbit coupling": []}, "charge_correction_eV": 0.42, "nearest_atoms": ["C 0.00 -0.01 0.91", "H 0.00 0.01 2.01", "Zr 0.00 -1.98 0.01", "Zr 1.71 0.98 0.01", "Zr -1.72 0.98 0.02", "S -1.88 -1.08 -1.51", "S 1.87 -1.09 -1.51", "S -0.01 2.15 -1.51", "S 1.83 -3.18 1.40", "S -1.84 -3.18 1.40", "S -1.84 3.17 1.41", "S 3.66 -0.01 1.40", "S -3.67 -0.01 1.41", "S 1.83 3.17 1.41"]}], "lowest_neutral_shapes_of_the_search": [{"method": "r²SCAN+rVV10, roughly, in the small cell", "above_the_lowest_eV": 0.0, "net_spin_μB": 1, "structure": "One C lies 0.47 Å inwards from a site of S, with 1 H at 1.10 Å and 3 Zr at 2.22 and 2.31 (×2) Å. One H lies 0.56 Å outwards and 0.40 Å sideways from a site of S, with 1 C at 1.10 Å."}, {"method": "r²SCAN+rVV10, roughly, in the small cell", "above_the_lowest_eV": 0.67, "net_spin_μB": 1, "structure": "One C lies 1.14 Å inwards and 0.47 Å sideways from a site of S, with 1 H at 1.11 Å, 1 S at 1.89 Å and 3 Zr at 2.28 (×2) and 2.39 Å. One H lies 0.17 Å inwards and 0.98 Å sideways from a site of S, with 1 C at 1.11 Å."}, {"method": "r²SCAN+rVV10, roughly, in the small cell", "above_the_lowest_eV": 1.44, "net_spin_μB": 1, "structure": "One C lies 0.69 Å inwards from a site of S, with 1 H at 1.16 Å and 3 Zr at 2.22 and 2.24 (×2) Å. One H lies 1.85 Å inwards from a site of S, with 1 C at 1.16 Å and 3 Zr at 2.05 and 2.19 (×2) Å."}, {"method": "r²SCAN+rVV10, roughly, in the small cell", "above_the_lowest_eV": 1.73, "net_spin_μB": 1, "structure": "One C lies 1.03 Å inwards and 1.04 Å sideways from a site of S, with 1 H at 1.12 Å, 1 S at 1.86 Å and 2 Zr at 2.16 Å. From it, that site's other neighbours are 1 Zr at 3.52 Å. One H lies 1.22 Å inwards and 0.06 Å sideways from a site of S, with 1 C at 1.12 Å and 3 Zr at 2.40 and 2.46 (×2) Å."}], "run_times": ["r²SCAN+rVV10 single point in our DFT code (36 atoms): 11 s on 4 vCPUs (AMD EPYC).", "r²SCAN+rVV10 rough relaxations of the search, up to eight in turn, in our DFT code, 15 runs (37 atoms): 26 to 898 s each on 4 vCPUs (AMD EPYC 9755).", "relaxations with a learned potential, and not DFT (37 atoms): 11 s on one shared H100.", "relaxations with the learned potential PET-MAD, and not DFT (37 atoms): 89 s on 16 vCPUs (AMD EPYC).", "r²SCAN+rVV10 single point in our DFT code, 6 runs (108 to 109 atoms): 44 to 217 s each on 16 vCPUs (AMD EPYC, AMD EPYC 9755).", "r²SCAN+rVV10 relaxation in our DFT code, 10 runs (109 atoms): 207 to 734 s each on 16 vCPUs (AMD EPYC 9755, Intel Xeon 6975P-C, Intel Xeon Platinum 8259CL).", "HSE06 single point in our DFT code (108 atoms): 15 s on one H200.", "HSE06 relaxation in our DFT code, 10 runs (109 atoms): 16 to 48 s each on one H100.", "HSE06 search for a lower electronic state in our DFT code, 4 runs (109 atoms): 42 to 57 s each on one H100.", "r²SCAN+rVV10 search for a lower electronic state in our DFT code, 4 runs (109 atoms): 385 to 514 s each on 16 vCPUs (AMD EPYC 9755).", "screened hybrid single point in our DFT code (108 atoms): 37 s on one H200.", "screened hybrid single point with a search for a lower electronic state in our DFT code, 4 runs (109 atoms): 54 to 129 s each on one H100.", "rev-vdW-DF2 single point in our DFT code (108 atoms): 35 s on 16 vCPUs (AMD EPYC).", "rev-vdW-DF2 relaxation with a search for a lower electronic state in our DFT code, 4 runs (109 atoms): 170 to 856 s each on 16 vCPUs (AMD EPYC 9755, Intel Xeon 6975P-C).", "r²SCAN+rVV10 spin–orbit single point in our DFT code (108 atoms): 15 s on one H200.", "r²SCAN+rVV10 spin–orbit single point with a search for a lower electronic state in our DFT code, 4 runs (109 atoms): 28 to 38 s each on one H100."]}